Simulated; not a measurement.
{"formula": "La3NTeSe", "space_group": "P2_1/m", "property": "band gap", "method": {"name": "HSE06, without phonons or spin–orbit coupling, but for the values that name the coupling", "program": "dft", "known_error": "In our tests HSE06 closed several narrow gaps, of up to 0.3 eV, and an optical one of 0.75 eV. A zero can also be false where the real crystal has a lower symmetry."}, "notes": ["The calculation keeps the crystal's symmetry, so it could miss a gap that needs orbitals or charges to order, or atoms to pair."], "values": {"band_gap_eV": 0.0, "band_gap_with_spin_orbit_eV": 0.0}, "structure": {"cell": {"a": 9.161, "b": 4.233, "c": 9.539, "beta": 99.8}, "sites": [["La", "2e", 0.0778, 0.25, 0.35], ["La", "2e", 0.3367, 0.25, 0.9893], ["La", "2e", 0.6139, 0.25, 0.3397], ["N", "2e", 0.5851, 0.25, 0.1007], ["Te", "2e", 0.671, 0.25, 0.7107], ["Se", "2e", 0.1544, 0.25, 0.67]], "relaxed_in": "r²SCAN+rVV10", "starting_structure": "a calculated one from the Alexandria database"}, "ground_state": {"method": "r²SCAN+rVV10", "program": "dft", "energy_above_hull_meV_per_atom": 76, "band_gap_eV": 0.0, "band_gap_with_spin_orbit_eV": 0.0, "magnetic_order": "none"}, "notes_on_the_results": {"notes": ["When HSE06 is made self-consistent with spin–orbit coupling, there is still no gap."]}, "run_times": {"this_property": ["HSE06 single point with band energies (12 atoms, 48 k-points, bands at 10 k-points): 79 s on 16 vCPUs (Intel Xeon).", "r²SCAN+SOC single point with band energies (12 atoms, 72 k-points, with a search for the band edges over many further k-points): 27 s on 16 vCPUs (AMD EPYC).", "HSE06+SOC single point with band energies (12 atoms, 48 k-points, bands at 3 k-points): 2.8 min on 32 vCPUs (AMD EPYC).", "r²SCAN single point (12 atoms, 24 k-points): 18 s on 4 vCPUs (AMD EPYC).", "r²SCAN single point (12 atoms, 240 k-points): 25 s on 16 vCPUs (Intel Xeon).", "r²SCAN single point with band energies (12 atoms, 140 k-points, bands at 184 k-points): 14 s on 16 vCPUs (AMD EPYC).", "Together these used 2.1 vCPU-hours."]}}